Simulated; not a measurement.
{"material": "amorphous SiO₂/largely crystalline HfO₂ with an oxide layer of 75% Al and 25% V", "family": "dipole layers between amorphous silica and largely crystalline hafnia", "design": {"dopant": "V", "codopant": "Al", "share": 75}, "added_cations_1e14_per_cm2": {"Al": 5.44, "V": 1.81}, "method": "Learned potentials made this structure. NEP89 quenched the two films, and PET-MAD relaxed them, and then, with every mass set to 25 u, melted the middle of the stack at 5000 K, held it at 3200 K for 4.5 ps, cooled it to 1400 K in 9 ps and then to 100 K, and relaxed it. r²SCAN at 500 eV (PAW, Γ point, dipole correction) then relaxed it for up to 12 steps, towards 0.12 eV/Å. Atoms tagged 0 stayed where the potentials put them, and those tagged 2 moved as one body. The undoped stacks' and crystalline oxides' values were calculated beforehand in the DFT code, with the same PAW files. A threshold shift is the vacuum step of a blank, which is the same stack with a layer of HfO₂, less this stack's.", "check_against_measurements": "This method missed its check: for six elements, differences between mean shifts were 0.32 V off, where 0.25 was allowed and predicting no change gives 0.44. That supports a large change's direction, and not its size. The other quantities are unchecked. Measured with Al alone, in other stacks: +40 mV for each 10¹⁴/cm² (Suarez-Segovia et al., IEEE Electron Device Letters), and +0.12 V for 0.56 nm of its oxide (Zheng et al., IEEE Transactions on Electron Devices, 2022). No measured shift was compared for V.", "limits": "There is no silicon channel, gate metal or fixed charge, and the layer was put at the interface by hand. The potentials have no explicit long-range electrostatics. PET-MAD's energies favour large dipoles more than r²SCAN's do, so it probably exaggerates differences between layers. The slab's free faces can set its gap. The melt's height is fixed by an assumed volume for each oxide, which the added thickness mostly repeats.", "note": "This is one small glass. Its step scatters from glass to glass by 0.6 to 1.2 V, depending on the layer, so only the mean of many is a prediction. A state's shares are as the DFT code divides it among the atoms, and another division would give other shares.", "zero_of_the_shifts": "The blank only adds HfO₂ to HfO₂, which should shift nothing, yet its vacuum step lies 0.26 ± 0.05 V from that of the stack with no layer, for an unknown cause. So the zero of these shifts is unsure by about that much, and those from the blank were mostly more negative than the measured ones.", "threshold_shift_of_all_cells_V": {"mean": 0.284, "standard_error": 0.077, "cells": 127, "mean_from_the_stack_with_no_layer": 0.555}, "r2SCAN": {"vacuum_step_hafnia_less_silica_eV": -1.607, "slab_gap_eV": 2.501, "highest_filled_state_shares": {"Si": 0.0, "O": 0.94, "Hf": 0.06, "Al": 0.0, "V": 0.0}, "lowest_empty_state_shares": {"Si": 0.0, "O": 0.27, "Hf": 0.04, "Al": 0.0, "V": 0.69}, "threshold_shift_V": -0.246, "largest_force_left_eV_per_angstrom": 0.117, "dopants": {"Al": {"effective_coordination_number": 4.38, "oxygen_bond_angstrom": 1.796, "share_of_its_oxygens_on_Si": 0.28, "share_of_its_oxygens_on_Hf": 0.56}, "V": {"effective_coordination_number": 3.71, "oxygen_bond_angstrom": 1.701, "share_of_its_oxygens_on_Si": 0.12, "share_of_its_oxygens_on_Hf": 0.62}}, "Si_O_Si_bridges": 44, "oxygens_on_one_Si": 8, "O_O_bonds": 0}, "structure_from_the_learned_potentials": {"cell_angstrom": [10.5, 10.5, 29.0], "elements": "Si Si Si O O O O O Si O O O O O O O O O Si O Si O O O Si O O O O O Si O Si O O Si Si O Si Si Si O O O Si O O O Si O O Si O Si Si O O O O O O O O Si O O O Si Si O Si Si Hf O O Hf Hf O Hf O O O O O O Hf O Hf O Hf Hf O O Hf Hf O O O O Hf O O Hf O O O O Hf Hf Hf O Hf O O O O O Hf O O O O O Hf O Hf Hf O Hf O O O Hf O Hf O O O O O Hf O O O O Al V Al O O Al O O O O Al O O O Al V O O O O Al", "tags": "1010001100100101101101001010101101011000111101100110110100011001010110001221222122211212222212121222111211211122111121211121212211112222212111211111111111111111111111", "positions_angstrom": [[5.896, 7.718, 11.462], [5.356, 6.507, 6.015], [5.536, 1.574, 9.358], [4.18, 5.397, 5.854], [1.628, 4.806, 5.783], [1.114, 8.47, 7.949], [4.583, 2.063, 10.624], [7.146, 3.754, 11.086], [8.049, 5.33, 6.227], [6.78, 2.412, 8.68], [0.87, 9.833, 12.921], [6.089, 2.103, 6.163], [2.906, 4.525, 8.079], [2.795, 0.149, 11.262], [0.042, 10.028, 6.151], [4.25, 3.65, 15.528], [6.573, 6.256, 11.317], [6.75, 5.894, 5.422], [3.201, 5.51, 9.337], [6.973, 8.934, 11.795], [1.043, 8.726, 6.357], [5.367, 8.1, 9.968], [2.514, 9.02, 5.798], [9.442, 9.755, 8.483], [0.189, 1.923, 9.63], [4.476, 9.098, 7.701], [10.128, 2.323, 16.688], [7.927, 3.803, 6.736], [1.822, 2.353, 15.69], [8.487, 1.21, 6.932], [8.699, 3.821, 10.603], [0.28, 0.824, 10.8], [0.017, 8.71, 9.107], [10.01, 4.254, 11.52], [3.513, 2.834, 6.142], [1.235, 10.182, 11.409], [7.956, 1.09, 14.068], [0.571, 7.324, 5.697], [4.574, 1.642, 6.515], [4.758, 7.742, 8.535], [3.85, 1.232, 11.832], [9.178, 2.484, 9.819], [6.315, 0.342, 10.109], [5.132, 0.276, 12.53], [0.358, 5.767, 6.136], [1.301, 3.024, 10.088], [0.909, 8.955, 10.427], [5.62, 6.753, 7.598], [9.351, 6.058, 8.662], [1.879, 5.482, 10.305], [8.656, 4.995, 9.558], [4.083, 9.208, 6.121], [4.592, 5.01, 10.135], [1.113, 4.282, 11.118], [9.804, 0.37, 7.355], [9.672, 7.388, 9.486], [4.896, 7.964, 5.396], [0.142, 5.61, 7.757], [4.504, 1.344, 8.119], [7.612, 0.962, 12.449], [1.872, 4.357, 12.566], [0.369, 1.413, 8.059], [4.37, 0.25, 5.697], [5.84, 4.8, 11.244], [9.456, 5.36, 5.4], [0.122, 6.098, 13.63], [3.315, 7.041, 8.702], [10.441, 9.761, 14.265], [6.613, 10.49, 11.648], [8.207, 6.273, 7.548], [3.06, 4.377, 6.455], [7.349, 2.369, 7.144], [4.341, 4.345, 19.6], [9.898, 5.224, 23.548], [6.402, 8.031, 23.603], [8.277, 0.46, 19.231], [1.152, 9.182, 23.172], [9.9, 10.474, 23.549], [8.149, 3.931, 23.177], [3.214, 7.094, 16.354], [1.15, 7.712, 21.782], [1.148, 5.188, 21.59], [2.899, 5.224, 23.543], [7.68, 5.566, 13.965], [6.418, 0.853, 20.006], [2.9, 1.348, 22.073], [4.954, 8.884, 15.071], [8.152, 9.181, 23.176], [6.397, 2.781, 23.604], [6.399, 1.345, 22.079], [1.149, 3.932, 23.171], [8.148, 2.46, 21.79], [6.434, 3.904, 19.874], [2.901, 6.598, 22.073], [6.546, 8.893, 16.712], [4.658, 10.437, 21.591], [1.366, 7.612, 18.677], [2.901, 8.034, 23.599], [4.655, 5.188, 21.592], [4.65, 3.932, 23.174], [5.471, 7.978, 18.012], [0.962, 4.12, 18.054], [1.204, 2.358, 19.287], [8.151, 7.711, 21.787], [7.651, 2.58, 14.649], [9.617, 8.402, 14.387], [8.149, 5.185, 21.593], [1.197, 9.512, 19.442], [8.985, 6.57, 14.983], [6.161, 4.468, 14.411], [4.652, 7.712, 21.785], [9.898, 1.346, 22.076], [7.91, 9.757, 17.788], [1.972, 4.939, 15.422], [9.855, 6.139, 20.038], [2.739, 1.186, 20.019], [8.149, 10.436, 21.594], [5.554, 2.15, 16.883], [6.399, 5.222, 23.55], [0.882, 10.069, 15.531], [5.316, 0.2, 17.499], [9.892, 1.804, 19.904], [1.148, 10.437, 21.589], [8.408, 3.431, 16.739], [9.903, 8.034, 23.599], [3.616, 7.448, 18.226], [4.654, 9.182, 23.174], [1.148, 2.461, 21.782], [1.132, 5.682, 19.428], [7.492, 1.914, 17.702], [6.699, 6.429, 19.871], [9.779, 4.824, 15.887], [6.401, 6.596, 22.077], [4.65, 2.462, 21.784], [9.899, 6.597, 22.075], [6.4, 10.472, 23.552], [2.901, 10.474, 23.542], [8.451, 4.662, 18.319], [2.898, 2.784, 23.597], [3.099, 6.301, 19.965], [4.552, 0.411, 19.332], [2.486, 3.807, 19.943], [9.9, 2.784, 23.601], [9.815, 9.648, 19.596], [4.965, 5.991, 14.927], [4.262, 7.475, 14.277], [1.663, 5.633, 13.791], [3.737, 5.357, 16.114], [3.34, 9.284, 19.153], [4.122, 5.268, 17.872], [0.756, 3.817, 16.276], [1.247, 0.644, 18.079], [7.678, 7.378, 16.157], [2.611, 7.004, 13.704], [4.816, 7.736, 12.617], [0.821, 1.035, 16.395], [5.251, 4.275, 12.648], [6.515, 3.985, 16.414], [6.946, 0.039, 14.832], [5.251, 10.416, 14.366], [7.654, 5.072, 19.776], [9.474, 0.608, 14.233], [4.526, 1.227, 15.228], [3.226, 2.052, 13.027], [4.508, 2.488, 18.518], [3.296, 2.394, 14.734]]}, "structure_after_r2SCAN": {"cell_angstrom": [10.5, 10.5, 29.0], "elements": "Si Si Si O O O O O Si O O O O O O O O O Si O Si O O O Si O O O O O Si O Si O O Si Si O Si Si Si O O O Si O O O Si O O Si O Si Si O O O O O O O O Si O O O Si Si O Si Si Hf O O Hf Hf O Hf O O O O O O Hf O Hf O Hf Hf O O Hf Hf O O O O Hf O O Hf O O O O Hf Hf Hf O Hf O O O O O Hf O O O O O Hf O Hf Hf O Hf O O O Hf O Hf O O O O O Hf O O O O Al V Al O O Al O O O O Al O O O Al V O O O O Al", "tags": "1010001100100101101101001010101101011000111101100110110100011001010110001221222122211212222212121222111211211122111121211121212211112222212111211111111111111111111111", "positions_angstrom": [[5.892, 7.733, 11.468], [5.356, 6.507, 6.015], [5.554, 1.555, 9.332], [4.18, 5.397, 5.854], [1.628, 4.806, 5.783], [1.114, 8.47, 7.949], [4.63, 2.063, 10.595], [7.15, 3.766, 11.059], [8.049, 5.33, 6.227], [6.78, 2.412, 8.68], [1.014, 9.834, 12.891], [6.089, 2.103, 6.163], [2.906, 4.525, 8.079], [2.882, 0.089, 11.156], [0.042, 10.028, 6.151], [4.295, 3.672, 15.409], [6.532, 6.254, 11.328], [6.75, 5.894, 5.422], [3.191, 5.514, 9.328], [7.02, 8.923, 11.746], [1.043, 8.726, 6.357], [5.354, 8.096, 9.972], [2.514, 9.02, 5.798], [9.442, 9.755, 8.483], [0.203, 1.915, 9.627], [4.476, 9.098, 7.701], [10.2, 2.35, 16.561], [7.927, 3.803, 6.736], [1.889, 2.377, 15.56], [8.487, 1.21, 6.932], [8.708, 3.799, 10.596], [0.357, 0.82, 10.791], [0.017, 8.71, 9.107], [10.02, 4.224, 11.515], [3.513, 2.834, 6.142], [1.318, 10.162, 11.361], [8.06, 1.13, 13.928], [0.571, 7.324, 5.697], [4.574, 1.642, 6.515], [4.758, 7.742, 8.535], [3.898, 1.188, 11.76], [9.183, 2.444, 9.842], [6.331, 0.301, 10.035], [5.204, 0.28, 12.458], [0.358, 5.767, 6.136], [1.308, 3.033, 10.046], [0.916, 8.93, 10.422], [5.62, 6.753, 7.598], [9.351, 6.058, 8.662], [1.87, 5.491, 10.297], [8.694, 4.958, 9.535], [4.083, 9.208, 6.121], [4.585, 5.004, 10.103], [1.115, 4.271, 11.088], [9.804, 0.37, 7.355], [9.662, 7.39, 9.482], [4.896, 7.964, 5.396], [0.142, 5.61, 7.757], [4.504, 1.344, 8.119], [7.692, 0.966, 12.321], [1.899, 4.309, 12.525], [0.369, 1.413, 8.059], [4.37, 0.25, 5.697], [5.825, 4.792, 11.203], [9.456, 5.36, 5.4], [0.171, 6.164, 13.478], [3.315, 7.041, 8.702], [10.512, 9.781, 14.178], [6.671, 10.476, 11.57], [8.207, 6.273, 7.548], [3.06, 4.377, 6.455], [7.349, 2.369, 7.144], [4.418, 4.414, 19.429], [9.98, 5.279, 23.369], [6.483, 8.086, 23.424], [8.351, 0.511, 19.066], [1.233, 9.237, 22.993], [9.982, 10.529, 23.37], [8.23, 3.986, 22.998], [3.368, 7.189, 16.087], [1.232, 7.767, 21.603], [1.23, 5.243, 21.411], [2.98, 5.279, 23.365], [7.757, 5.606, 13.831], [6.495, 0.911, 19.834], [2.982, 1.403, 21.895], [5.09, 8.932, 15.037], [8.234, 9.236, 22.998], [6.478, 2.836, 23.425], [6.481, 1.4, 21.9], [1.231, 3.987, 22.993], [8.229, 2.515, 21.611], [6.513, 3.964, 19.711], [2.982, 6.653, 21.895], [6.629, 8.888, 16.609], [4.74, 10.492, 21.412], [1.446, 7.642, 18.463], [2.982, 8.089, 23.42], [4.737, 5.243, 21.413], [4.732, 3.987, 22.995], [5.532, 8.015, 17.924], [1.033, 4.155, 17.908], [1.288, 2.405, 19.136], [8.232, 7.766, 21.609], [7.781, 2.634, 14.483], [9.647, 8.45, 14.272], [8.231, 5.24, 21.415], [1.264, 9.532, 19.284], [9.054, 6.605, 14.858], [6.246, 4.502, 14.28], [4.734, 7.767, 21.607], [9.979, 1.401, 21.898], [7.994, 9.801, 17.638], [2.033, 4.998, 15.324], [9.941, 6.187, 19.858], [2.832, 1.256, 19.853], [8.231, 10.491, 21.415], [5.628, 2.175, 16.737], [6.481, 5.277, 23.372], [0.916, 10.061, 15.478], [5.396, 0.239, 17.359], [9.975, 1.85, 19.743], [1.23, 10.492, 21.411], [8.482, 3.46, 16.57], [9.985, 8.088, 23.421], [3.664, 7.518, 18.024], [4.735, 9.237, 22.996], [1.229, 2.516, 21.604], [1.216, 5.728, 19.256], [7.582, 1.95, 17.551], [6.786, 6.488, 19.692], [9.859, 4.854, 15.741], [6.483, 6.65, 21.899], [4.732, 2.517, 21.606], [9.981, 6.652, 21.897], [6.482, 10.527, 23.374], [2.983, 10.529, 23.364], [8.529, 4.702, 18.149], [2.98, 2.839, 23.419], [3.188, 6.38, 19.791], [4.625, 0.463, 19.176], [2.58, 3.872, 19.785], [9.982, 2.838, 23.422], [9.897, 9.693, 19.426], [5.065, 6.004, 14.799], [4.266, 7.524, 14.328], [1.694, 5.651, 13.676], [3.807, 5.371, 15.943], [3.394, 9.342, 18.969], [4.12, 5.343, 17.699], [0.826, 3.843, 16.136], [1.332, 0.693, 17.948], [7.749, 7.362, 16.067], [2.69, 6.966, 13.545], [4.852, 7.834, 12.652], [0.889, 1.067, 16.27], [5.234, 4.222, 12.589], [6.583, 3.996, 16.259], [7.047, 0.111, 14.722], [5.355, 10.44, 14.281], [7.737, 5.127, 19.599], [9.581, 0.649, 14.098], [4.606, 1.264, 15.089], [3.218, 1.991, 12.931], [4.59, 2.546, 18.367], [3.363, 2.416, 14.604]]}, "run_times": ["melt and quench of 2 cells with the learned potential PET-MAD, 64 runs (166 atoms): 2,394 to 5,449 s each on 4 vCPUs (AMD EPYC, Intel Xeon).", "r²SCAN relaxation, 128 runs (166 atoms): 111 to 646 s each on 16 vCPUs (AMD EPYC, Intel Xeon).", "HSE06 single point, 4 runs (166 atoms): 408 to 1,117 s each on 16 vCPUs (AMD EPYC, Intel Xeon)."]}